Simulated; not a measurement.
{"formula": "CuGaP2Cl4", "space_group": "Ccce", "property": "band gap", "method": {"name": "HSE06, without phonons or spin–orbit coupling, but for the values that name the coupling", "program": "dft"}, "notes": ["HSE06's band edges were sought on its k-mesh, at points where the ground state's bands lie at or near their edges, and where its own levels pointed to a narrower gap. So a place that symmetry doesn't fix is usually taken from those bands, and is only rough.", "Coordinates of k are in the reciprocal axes of the conventional cell.", "The remaining notes are on the crystal's structure and ground state.", "r²SCAN binds monovalent Cu in halides too weakly against divalent Cu and the metal, by 0.3 to 0.5 eV for each Cu atom in our tests against measurement. So it makes the real CuCl, CuBr and CuI unstable, and halides with less Cu too stable."], "values": {"band_gap_eV": 4.19, "gap_type": "indirect, but nearly direct", "valence_top_at": "Γ", "conduction_bottom_at": "near k = (0.45, 0, 0)", "least_direct_gap_eV": 4.2, "least_direct_gap_at": "near k = (0, 0.26, 0)", "band_gap_with_spin_orbit_eV": 4.17}, "structure": {"origin_choice": 2, "cell": {"a": 10.989, "b": 11.326, "c": 12.477}, "sites": [["Cu", "8f", 0, 0.0205, 0.25], ["Ga", "8h", 0.25, 0, 0.0672], ["P", "16i", 0.0768, 0.1887, 0.3181], ["Cl", "16i", 0.1358, 0.1136, 0.9729], ["Cl", "16i", 0.1378, 0.1108, 0.677]], "relaxed_in": "r²SCAN+rVV10", "starting_structure": "a measured one from the Crystallography Open Database"}, "ground_state": {"method": "r²SCAN+rVV10", "program": "dft", "energy_above_hull_meV_per_atom": 9, "band_gap_eV": 3.17, "magnetic_order": "none"}, "notes_on_the_results": {"notes": ["At their nearest, the two edges' k-points lie 0.26 Å⁻¹ apart.", "The gap with spin–orbit coupling is HSE06's, less the 0.02 eV that the coupling takes from the gap in r²SCAN on this structure."], "on_the_method": {"known_error": "In our tests on ten ionic halides to which it gave 4 to 6 eV, HSE06 was 1.1 to 2.6 eV narrower than the measured band gap."}}, "run_times": {"this_property": ["HSE06 single point with band energies (32 atoms, 8 k-points, bands at 7 k-points): 33 s on 32 vCPUs (AMD EPYC).", "r²SCAN single point (32 atoms, 16 k-points): 22 s on 4 vCPUs (AMD EPYC).", "r²SCAN single point (32 atoms, 75 k-points): 18 s on 16 vCPUs (AMD EPYC).", "r²SCAN single point with band energies, 3 runs (32 atoms, 16 k-points): from 10 s (bands at 6 k-points) to 22 s (bands at 41 k-points) on 16 vCPUs (AMD EPYC), summing to 49 s.", "r²SCAN+SOC single point with band energies (32 atoms, 16 k-points, with a search for the band edges over many further k-points): 37 s on 16 vCPUs (AMD EPYC).", "Together these used 47 vCPU-minutes.", "Of these, the runs added for a study of the band edges with spin–orbit coupling (methods run: r²SCAN, r²SCAN+SOC) used 29 vCPU-minutes.", "A calculation may also rest on runs that weren't added for it."]}}